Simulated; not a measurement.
{"formula": "Ag6ZnAl", "space_group": "P-6m2", "property": "optical response and colour of a metal", "method": {"name": "r²SCAN", "program": "dft", "known_error": "In our tests on 21 metals, its reflectance near 633 nm missed the measured one by 4 percentage points in the median, but by 19 to 28 in copper, TiN and AuAl₂, and in an earlier test by 38 in VN."}, "notes": ["The spectrum is that of independent particles, without local fields or spin–orbit coupling. The free electrons' damping isn't calculated, but taken as 0.1 eV. The transitions between bands are smeared by 0.1 eV, and their lifetimes, which would smooth peaks and dips, are left out.", "A reflectance is a flat surface's at normal incidence, and the colour is that of its mirror reflection in daylight. They and ε are means over polarisations. The film is free-standing and has that mean ε, and the sunlight is AM1.5G. The sphere is far smaller than the wavelength, and a value for a range is a mean over photon energy. The dip is the lowest clear local minimum from 390 to 750 nm, and its place is only rough.", "r²SCAN puts the filled d bands of Ag too high, so any transitions from them begin too low, in a true metal by some tenths of an eV.", "The lowest plasmon is taken as the first energy at which ε₁ rises through zero with an ε₂ under 2, or under 5 if that zero is sharp."], "structure": {"cell": {"a": 5.718, "c": 4.67}, "sites": [["Ag", "3j", 0.4979, 0.5021, 0], ["Ag", "3k", 0.835, 0.165, 0.5], ["Zn", "1a", 0, 0, 0], ["Al", "1d", "1/3", "2/3", 0.5]], "relaxed_in": "r²SCAN", "starting_structure": "a calculated one from the Open Quantum Materials Database"}, "values": {"unscreened_plasma_energy_of_free_electrons_eV": 7.37, "least_unscreened_plasma_energy_over_polarisations_eV": 6.8, "polarisation_of_plasmon_and_onset": "along c", "lowest_plasmon_eV": null, "interband_onset_eV": null, "reflectance_percent": {"450 nm": 70, "550 nm": 83, "633 nm": 88, "650 nm": 89}, "permittivity_at_633_nm": {"ε1": -19, "ε2": 6.0}, "dip_in_reflectance": {"wavelength_nm": 420, "reflectance_percent": 57}, "interband_ε2": {"0.5 eV": 82, "0.75 eV": 54, "1 eV": 42, "1.25 eV": 18, "1.5 eV": 9.8, "2 eV": 5.0, "3 eV": 5.7, "5 eV": 4.2}, "plasmonic_quality_−ε1/ε2_at_633_nm": 3.3, "colour_CIELAB": {"L*": 93, "a*": -1, "b*": 11, "C*": 12}, "sunlight_absorbed_by_an_opaque_piece_percent": 16, "daylight_through_a_10_nm_film_percent": 42, "width_of_hyperbolic_range_eV": 0.0, "absorption_of_a_small_sphere_in_water_um2_per_um3": {"400 to 700 nm": 26, "700 to 1350 nm": 1.2}, "mean_interband_ε2_from_800_to_2500_nm": 37}, "ground_state": {"method": "r²SCAN", "program": "dft", "energy_above_hull_meV_per_atom": 31, "magnetic_order": "none"}, "notes_on_the_results": {"notes": ["The free electrons' plasma energy is 7.37 eV (6.8 across c and 8.4 along c). The plasmon is given for light polarised along c, where the crystal conducts best. That polarisation's ε₁ first rises through zero at 7.75 eV, but with an ε₂ of 2.0 that is too damped to count as a plasmon. With such a loss a zero counts only if its width is under a fifth of its energy, and this one's width is 2.45 eV. That polarisation has no plasmon up to 20 eV.", "Up to 8 eV, the mean ε₂ of the transitions between bands has local peaks of 5.7 at 3.0 eV and 5.3 at 3.8 eV. For light polarised along c, the ε₂ of the transitions between bands is already over 1 at 0.3 eV, the lowest energy that is looked at, so no onset is given.", "At 633 nm, depending on the polarisation, it reflects 89% across c and 86% along c, a contrast of 3 points.", "Between 0.5 and 5 eV, a small sphere of it in water absorbs with its most prominent peak at 3.32 eV, where its cross-section for each volume is 94 μm² per μm³ and ε is −3.3 + 3.2i for the polarisation that absorbs most. The sphere's plasmon needs ε₁ near −3.5 and a small ε₂.", "From 7.48 eV to 7.75 eV, ε₁ is negative for one polarisation and positive for another. But to count as hyperbolic it has to be larger in size than ε₂ in both, and no such range is 0.05 eV wide. Within that stretch it comes nearest at 7.65 eV, where ε is 0.18 + 2.1i across c and −0.18 + 2.1i along c."]}, "run_times": {"this_property": ["r²SCAN single point with independent-particle optics (8 atoms, 576 k-points, 40 empty bands, k·p interpolation between the k-points): 41 min on 4 vCPUs (AMD EPYC)."]}}